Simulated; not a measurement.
{"formula": "Ca4Al6WO16", "space_group": "I-4", "property": "elastic stiffness", "method": {"name": "r²SCAN, from the stresses under small strains with the atoms relaxed, at 0 K", "program": "dft", "known_error": "In our tests of r²SCAN on semiconductors and insulators without moments, the bulk modulus was typically 6% from the measured one (167 crystals), and the shear modulus 4%, mostly too high (57)."}, "notes": ["The values leave out spin–orbit coupling.", "The remaining notes are on the crystal's structure and ground state.", "In a wide-gap oxide of Ti, V, Nb, Ta, Mo or W, the gap in r²SCAN is typically 0 to 15% below the measured edge of absorption, by our tests."], "caution": "Some of these results are doubtful; see the notes after them.", "structure": {"cell": {"a": 9.249, "c": 9.456}, "sites": [["Ca", "8g", 0.2137, 0.2494, 0.0164], ["Al", "2a", 0, 0, 0], ["Al", "2b", 0, 0, 0.5], ["Al", "8g", 0.0158, 0.2476, 0.7437], ["W", "2c", 0, 0.5, 0.25], ["O", "8g", 0.0153, 0.8434, 0.9024], ["O", "8g", 0.0209, 0.3448, 0.1412], ["O", "8g", 0.0688, 0.1496, 0.5942], ["O", "8g", 0.1484, 0.667, 0.7081]], "relaxed_in": "r²SCAN", "starting_structure": "a calculated one from the Alexandria database"}, "values": {"bulk_modulus_GPa": null, "shear_modulus_GPa": null, "young_modulus_GPa": null, "poisson_ratio": null, "elastically_stable": null, "elastic_constants_GPa": null, "density_g_per_cm3": 3.13}, "ground_state": {"method": "r²SCAN", "program": "dft", "energy_above_hull_meV_per_atom": 35, "magnetic_order": "none"}, "notes_on_the_results": {"notes": ["A strain of about 1% moves atoms by up to 0.17 Å, too far for the stresses to be taken as linear in it, so there are no reliable elastic constants. The crystal is very soft along that motion, or unstable. Atoms of the site O4, counting that element's sites in the structure's order, move furthest, one of them roughly along [102], under the strain ε₃ = −1%, ε₄ = +1.5%, ε₆ = −1.5% (x along a and y in the plane of a and b).", "A linear fit to the stresses all the same gives, in GPa, C₁₁ = 113, C₁₂ = 62.2, C₁₃ = 70.4, C₃₃ = 124, C₄₄ = 29.3, C₆₆ = 42.4, C₁₆ = −1.5 (atoms relaxed under strains of about 1%, x along a and y in the plane of a and b). Hill's mean of those gives a bulk modulus of 83.8 GPa and a shear modulus of 29.4 GPa. These numbers may be far off, and don't count as results."]}, "run_times": {"this_property": ["r²SCAN relaxation in a fixed cell for the elastic constants, 4 runs (27 atoms, 4×4×4 k-mesh): from 22 s (5 steps) to 76 s (8 steps) on 16 vCPUs (AMD EPYC), summing to 3.2 min."]}}